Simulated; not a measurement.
{"formula": "GeNb4Se8", "space_group": "P6_3/mmc", "property": "electric field gradients and quadrupole couplings", "method": {"name": "r²SCAN", "program": "dft", "known_error": "In our tests on 74 crystals, 83 quadrupole couplings of various elements lay typically 10% from the measured ones, and within 25% four times in five, though small ones can be far off."}, "notes": ["The gradients are for atoms at rest. Vzz is the tensor's principal value of largest size. A coupling is the size of eQVzz/h, for the isotope's tabulated quadrupole moment Q (Stone, IAEA, INDC(NDS)-0833, 2021). A site's number counts its element's sites in the structure's order."], "caution": "Some of these results are doubtful; see the notes after them.", "values": {"sites": {"Ge": {"Vzz_1e21_V_per_m2": 0.86, "asymmetry": 0.0, "isotope": "73Ge", "quadrupole_coupling_size_MHz": 4.05, "highest_NQR_line_MHz": 0.675}, "Nb1": {"Vzz_1e21_V_per_m2": -4.94, "asymmetry": 0.0, "Vzz_axis": "along c", "isotope": "93Nb", "quadrupole_coupling_size_MHz": 38.2, "highest_NQR_line_MHz": 6.37}, "Nb2": {"Vzz_1e21_V_per_m2": -4.66, "asymmetry": 0.51, "Vzz_axis": "along c", "isotope": "93Nb", "quadrupole_coupling_size_MHz": 36.1, "highest_NQR_line_MHz": 5.88}, "Se1": {"Vzz_1e21_V_per_m2": -4.07, "asymmetry": 0.0}, "Se2": {"Vzz_1e21_V_per_m2": 7.86, "asymmetry": 0.71}}}, "structure": {"cell": {"a": 6.989, "c": 14.051}, "sites": [["Ge", "2a", 0, 0, 0], ["Nb", "2b", 0, 0, 0.25], ["Nb", "6h", 0.4907, 0.9814, 0.25], ["Se", "4f", "1/3", "2/3", 0.1269], ["Se", "12k", 0.1686, 0.3372, 0.6335]], "relaxed_in": "r²SCAN", "starting_structure": "a guess, made by putting other elements into another crystal's structure, and relaxing or resizing it with learned potentials"}, "ground_state": {"method": "r²SCAN", "program": "dft", "energy_above_hull_meV_per_atom": 15, "magnetic_order": "none"}, "notes_on_the_results": {"notes": ["By Löwdin's projections, Nb1's d orbitals hold 4.15 electrons, and dxy + dx²−y² − (dxz + dyz)/2 − dz² is −0.04, with z along the axis of Vzz; Nb2's d orbitals hold 4.17 electrons, and dxy + dx²−y² − (dxz + dyz)/2 − dz² is −0.01, with z along the axis of Vzz. These counts move charge from anions to cations, so they compare only between sites with like neighbours, and to about 0.03 electron. A positive imbalance makes Vzz more positive, but uneven p orbitals, which aren't counted, often outweigh it.", "At Ge, Se1 and Se2, a coarser mesh of k-points may change the gradient by up to a quarter, or by 0.04 × 10²¹ V/m² where it is small.", "The remaining notes are on the crystal's structure and ground state.", "Learned potentials relaxed some other structures of this formula and put them higher, and DFT didn't calculate them, so one may still be lower."]}, "run_times": {"this_property": ["r²SCAN single point with electric field gradients (26 atoms, 256 k-points): 34 s on 16 vCPUs (Intel Xeon).", "r²SCAN single point with electric field gradients (26 atoms, 108 k-points): 35 s on 4 vCPUs (Intel Xeon).", "r²SCAN single point (26 atoms, 196 k-points): 31 s on 16 vCPUs (Intel Xeon).", "Together these used 20 vCPU-minutes."]}}